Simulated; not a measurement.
{"formula": "Mg2Cd2Te3Se", "space_group": "C2", "property": "doping limits", "method": {"name": "r²SCAN+rVV10 supercells of the charged native defects, at one k-point, corrected for their size, and set against HSE06's band edges", "program": "VASP 6.6.1, with our DFT code for the band edges and the permittivity, and pydefect 0.10.1 for the correction", "known_error": "Where two crystals' limits differed by 0.75 eV or more, the one with the lower value had reached the higher measured carrier density in 26 of 26 p-type pairs, mostly against three oxides, and 36 of 47 n-type ones, and in wide gaps the limits can be too hopeful by 0.7 eV or more."}, "notes": ["The limits are from vacancies of Mg, Cd, Te and Se; interstitial Mg, Cd, Te and Se; the antisites Se on Mg, Se on Cd, Te on Mg, Te on Cd, Mg on Se, Mg on Te, Cd on Se and Cd on Te. Net charges are in brackets, with any spin. With its electrons paired, each is taken at its usual charges, or, if it has none, at growing charges of both signs, up to one that is too great for it, and beyond 4 only as far as its ions' full charges lead. Unpaired electrons are tried where one of those states has a level for them. A listed state needn't be the defect's stable one anywhere in the gap, and at a high charge may include carriers that the host traps beside it. The supercell has 48 atoms, and its images lie 11.9 Å apart. There, at one mean-value k-point, away from Γ, VASP relaxed 114 defect structures with PBEsol, and then, with r²SCAN+rVV10, each defect's best at each charge that it held. A relaxation stops, often at its first step in the second functional, once it is predicted to gain under 4 meV more in the first or 8 meV in the second, and that gain is counted. One that runs out of steps may have up to 50 meV left. The size correction (after Kumagai and Oba) uses a static permittivity of 8.5 to 8.6 by axis.", "A limit is the Fermi level at which the first of these native defects costs nothing, and says nothing of whether a dopant dissolves or is shallow.", "The remaining notes are on the crystal's structure and ground state.", "The gap in r²SCAN+rVV10 is typically 20 to 30% too narrow, by our tests.", "With spin–orbit coupling a gap in r²SCAN+rVV10 is usually too narrow, so it needn't be nearer the real one than the gap without."], "values": {"host_band_gap_eV": 2.32, "p_type_limit_above_valence_band_eV": 0.17, "n_type_limit_below_conduction_band_eV": -0.14, "growth_for_these_limits": "the best for each doping"}, "structure": {"cell": {"a": 14.217, "b": 6.359, "c": 6.354, "beta": 116.51}, "sites": [["Mg", "4c", 0.1182, 0, 0.3837], ["Cd", "4c", 0.1219, 0.5252, 0.8632], ["Te", "2a", 0, 0.2572, 0], ["Te", "4c", 0.2498, 0.2652, 0.7406], ["Se", "2b", 0, 0.77, 0.5]], "relaxed_in": "r²SCAN+rVV10", "starting_structure": "a calculated one from the Open Quantum Materials Database"}, "ground_state": {"method": "r²SCAN+rVV10", "program": "our DFT code", "energy_above_hull_meV_per_atom": 42, "magnetic_order": "none"}, "notes_on_the_results": {"notes": ["Aligned by the mean electrostatic potential, HSE06's valence-band top lies 0.26 eV below r²SCAN+rVV10's, and its conduction-band bottom 0.12 eV above r²SCAN+rVV10's, whose gap is 1.95 eV with the supercell's settings. These values leave out spin–orbit coupling, which narrows the ground state's gap by 0.20 eV. The chemical potentials are bounded by the crystal's competing phases, calculated in our DFT code with r²SCAN+rVV10 at 0 K. Any lower form of its own formula is ignored. These energies put the crystal 42 meV per atom above its competing phases of other formulas, so it is taken as level with them, which narrows the chemical potentials' range or fixes them.", "p-type limit: 0.17 eV, counted from the valence-band top into the gap. With the Fermi level there, interstitial Mg (2+) costs nothing. By HSE06's edges that is too near the edge to tell whether p-type doping is hindered. This is with chemical potentials, counted from the elements at 0 K, of −1.97 eV for Mg, −0.95 eV for Cd, −0.09 eV for Te and −0.98 eV for Se, in equilibrium with solid CdTe from the Materials Project, solid MgSe from the Materials Project, solid MgTe from the Materials Project and solid MgTe₂ from the Materials Project.", "In that growth, with the Fermi level at the valence-band top, the formation energies, in the order in which the donors would pin it, are −0.33 eV for interstitial Mg (2+), −0.01 eV for interstitial Cd (2+), 0.61 eV for the Se vacancy (2+), 0.69 eV for Te on Cd (2+), 0.69 eV for the Te vacancy (2+), 0.71 eV for Te on Mg (2+), 2.15 eV for Cd on Se (4+), 2.16 eV for Mg on Se (4+), 2.19 eV for Mg on Te (4+), 2.37 eV for Cd on Te (4+), 1.94 eV for Cd on Se (3+, spin 1/2), 2.23 eV for Cd on Te (3+, spin 1/2), 2.32 eV for Mg on Se (3+, spin 1/2), 1.69 eV for Cd on Se (2+), 2.56 eV for Mg on Te (3+, spin 1/2), 1.93 eV for Se on Cd (2+), 1.96 eV for Cd on Te (2+), 1.96 eV for Se on Mg (2+), 1.04 eV for Te on Mg (+, spin 1/2), 1.05 eV for Te on Cd (+, spin 1/2), 2.17 eV for Mg on Se (2+), 2.57 eV for Mg on Te (2+), 1.65 eV for interstitial Cd (+, spin 1/2), 2.05 eV for Se on Cd (+, spin 1/2), 2.16 eV for Se on Mg (+, spin 1/2), 2.96 eV for Cd on Se (+, spin 1/2), 3.17 eV for Cd on Te (+, spin 1/2) and 3.69 eV for Mg on Se (+, spin 1/2). Where a defect costs more at a greater charge, by these energies it never takes that charge with the Fermi level in the gap. Interstitial Mg (2+) has 1 Se at 2.60 Å and 3 Te at 2.78 Å.", "n-type limit: −0.14 eV, counted from the conduction-band bottom into the gap, and so inside the band. Only with the Fermi level there would the Mg vacancy (2−) and the Cd vacancy (2−) cost nothing. By HSE06's edges that is too near the edge to tell whether n-type doping is hindered. This is with chemical potentials, counted from the elements at 0 K, of −1.03 eV for Mg, 0.00 eV for Cd, −1.03 eV for Te and −1.92 eV for Se, in equilibrium with elemental Cd, solid CdTe from the Materials Project, solid MgSe from the Materials Project and solid MgTe from the Materials Project.", "In that growth, with the Fermi level at the conduction-band bottom, the formation energies, in the order in which the acceptors would pin it, are 0.28 eV for the Mg vacancy (2−), 0.28 eV for the Cd vacancy (2−), 1.66 eV for the Se vacancy (2−), 1.70 eV for the Te vacancy (2−), 4.62 eV for Se on Mg (4−), 2.38 eV for interstitial Se (2−), 2.46 eV for Cd on Se (2−), 3.78 eV for Cd on Se (3−, spin 1/2), 5.05 eV for Cd on Se (4−), 2.60 eV for Cd on Te (2−), 5.21 eV for Cd on Te (4−), 3.93 eV for Cd on Te (3−, spin 1/2), 4.18 eV for Se on Mg (3−, spin 1/2), 2.98 eV for Se on Mg (2−), 6.10 eV for Mg on Se (4−), 4.62 eV for Mg on Se (3−, spin 1/2), 1.56 eV for the Mg vacancy (−, spin 1/2), 6.30 eV for Mg on Te (4−), 1.60 eV for the Se vacancy (−, spin 1/2), 4.83 eV for Mg on Te (3−, spin 1/2), 3.25 eV for interstitial Te (2−), 1.81 eV for the Te vacancy (−, spin 1/2), 1.81 eV for the Cd vacancy (−, spin 1/2), 3.68 eV for Mg on Te (2−), 3.75 eV for Mg on Se (2−), 2.28 eV for Cd on Se (−, spin 1/2), 2.36 eV for Cd on Te (−, spin 1/2), 2.93 eV for interstitial Se (−, spin 1/2), 3.32 eV for Mg on Te (−, spin 1/2), 3.34 eV for Mg on Se (−, spin 1/2), 3.48 eV for interstitial Te (−, spin 1/2) and 3.75 eV for Se on Mg (−, spin 1/2). Where a defect costs more at a greater charge, by these energies it never takes that charge with the Fermi level in the gap. For a lower form of Se on Mg (4−) there is only a rough estimate from PBEsol, by which it would pin the Fermi level later. Around the Mg vacancy (2−), its nearest Se (at first 2.57 Å away) moves about 0.15 Å inwards, and its 3 nearest Te (at first 2.78 Å away) move about 0.25 Å inwards.", "Se on Mg (4+), Se on Mg (3+), Se on Cd (4+), Se on Cd (3+), Te on Mg (4+), Te on Mg (3+), Te on Cd (4+) and Te on Cd (3+) are left out, since each doesn't hold that charge here, and takes electrons from the valence band or from distant atoms. Whether a defect holds a charge was tested only in PBEsol or r²SCAN, so a state that is left out might be held with the Fermi level between r²SCAN's band edge and HSE06's. The p-type limit lies beyond r²SCAN's own band edge, so such a state could pin the Fermi level sooner. A hole or an electron in a wide orbital that is made of a band's own states is taken to move with that band's edge from r²SCAN to HSE06. The formation energies above include that change, which is 0.26 eV for the Cd vacancy (−, spin 1/2), 0.23 eV for Mg on Se (4−), 0.12 eV for Mg on Se (3−, spin 1/2), 0.23 eV for Mg on Te (4−), 0.12 eV for Mg on Te (3−, spin 1/2), 0.12 eV for Cd on Se (3−, spin 1/2), 0.23 eV for Cd on Te (4−) and 0.12 eV for Cd on Te (3−, spin 1/2)."]}, "run_times": {"this_property": ["Our DFT code, r²SCAN single point, 2 runs (8 atoms): 16 s (32 k-points) and 25 s (147 k-points) on 4 vCPUs (Intel Xeon).", "Our DFT code, r²SCAN single point with band energies, 2 runs (8 atoms, 32 k-points): 8 s (bands at 5 k-points) and 28 s (bands at 85 k-points) on 4 vCPUs (Intel Xeon 6975P-C).", "Our DFT code, HSE06 single point (8 atoms, 32 k-points): 58 s on 16 vCPUs (AMD EPYC).", "Our DFT code, r²SCAN single point with band energies (8 atoms, 75 k-points, bands at 4 k-points): 17 s on 4 vCPUs (AMD EPYC).", "Our DFT code, r²SCAN DFPT Γ-point phonons, permittivity and Born charges with their ground state (8 atoms, 60 k-points, 6×6×6 k-mesh for the density and further k-points of its own for the field's response): 1.8 min on 16 vCPUs (AMD EPYC).", "pydefect, finite-size charge corrections, 174 runs: 1 to 4 s each on 4 vCPUs (AMD EPYC), summing to 7.8 min.", "Its runs, timed or not, include those on the perfect crystal, and any on an element, but not those behind its hull of competing phases."]}}